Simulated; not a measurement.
{"molecule": "WH2Cl3", "what": "The cross section and rate for the ionisation of trichlorodihydridotungsten by electrons, with its polarisability, in the gas", "formula": "H2Cl3W", "about": "Each species is calculated as one molecule in vacuum, in its lowest form found. Molecules are chosen to fill series, and some have never been made.", "series": ["The ions of MH2Cl3, in the gas", "The ions of WCl3X2, in the gas", "The ions of WHₙCl3, in the gas", "The ions of WH₅₋ₙClₙ, in the gas", "The ions of WH2Clₙ, in the gas"], "method": {"structure": "The lowest form found of the neutral, a doublet, from starts that the learned potential OrbMol-v2 proposed. It was relaxed in ωB97X-D3(BJ), in PySCF.", "cross_section": "The binary-encounter-Bethe (BEB) model of Kim and Rudd (Phys. Rev. A 50, 3954), a formula with no fitted constant, on the binding and kinetic energies of Hartree–Fock orbitals from PySCF 2.15.1. Those are in def2-TZVP. The level with the largest share (92%) of the orbital that ωB97X-D3(BJ)'s ion lacks is moved to ωB97M-V's vertical ionisation energy, as is any that lies above that, and the others keep Hartree–Fock's energies, which are often too deep. The rates depend strongly on those levels, so they're rougher than the peak. It's the total over all the ions that a collision gives, but leaves out excitation followed by autoionisation. Orbitals of like energies are listed together. Atoms beyond Ne have that basis uncontracted, and SBKJC core potentials, after Huo and Kim (Chem. Phys. Lett. 319, 576). Ionisation from those cores is left out.", "on_G₀W₀'s_levels": "The same sum, on ωB97X-D3(BJ)'s orbitals in that basis, with their binding energies from PySCF's G₀W₀ (density-fitted, by analytic continuation), and with no level moved. Each estimates a band of the photoelectron spectrum, without spin–orbit coupling, though beyond about 20 eV a real band often breaks up into satellites. Levels that DFT puts deeper than 40 eV only keep DFT's energies, and are marked so. A level's make-up is Löwdin's, in the free atoms' orbitals. Each spin has levels of its own, which only roughly stand for the ion's multiplets.", "dipole_and_polarisability": "ωB97M-V without its VV10 term, in PySCF, with all electrons in x2c-TZVPPall and diffuse functions. The polarisability is the electronic part alone, from the dipole in small static fields."}, "checks_against_measurements": ["On 1 measured peak cross section of a transition metal's compound, BEB on Hartree–Fock's levels is off by 0.30 Å² (2.0%), but that is too few to judge. BEB on G₀W₀'s levels is off by 9.7%.", "The rates, and the cross sections away from the peak, aren't checked.", "On 23 measured first photoelectron bands of transition metals' compounds (mostly closed shells), G₀W₀ is off by a mean of 0.25 eV (2.6%) and at most 0.7 eV, which passes the limit of 5% that was set beforehand. Their deeper levels aren't checked.", "On 16 measured polarisabilities (of hydrides, halides, three metallocenes and OsO4), ωB97M-V is off by a mean of 0.31 Å³ (3.6%), which passes the limit of 6% that was set beforehand, as do its trends. It had no case like this one, so this counts as unchecked."], "doubts": ["Some of these results are doubtful; see the notes after them."], "vertical_ionisation_energy_eV": {"ωB97M-V": 8.55, "PBE0-D3(BJ)": 8.42, "r²SCAN-D4": 8.25, "B2GP-PLYP-D3(BJ)": 8.28, "CCSD(T)": 8.38}, "Hartree–Fock_orbitals_[binding_eV,kinetic_eV,electrons]": [[10.5, 42.5, 1, "moved to the ionisation energy"], [11.3, 29.6, 2], [12.9, 23.8, 2], [13.5, 22.7, 3], [13.9, 22.8, 4], [14.4, 25.6, 2], [14.8, 24.5, 2], [15.2, 27.8, 2], [15.5, 27.9, 3], [16.3, 20.1, 2], [29.8, 16.0, 4], [30.4, 15.4, 2], [55.2, 50.0, 2], [56.5, 49.8, 2], [57.6, 49.5, 2], [96.7, 36.7, 2]], "BEB_cross_section_Å²": {"10 eV": 0.118, "12 eV": 0.355, "15 eV": 1.42, "20 eV": 5.0, "30 eV": 9.69, "50 eV": 13.4, "70 eV": 14.1, "100 eV": 13.6, "200 eV": 10.7, "500 eV": 6.19, "1000 eV": 3.73}, "its_peak": {"eV": 72, "Å²": 14.1}, "BEB_rate_coefficient_for_Maxwellian_electrons_m³_per_s": {"kT = 2 eV": {"value": 2.7e-16, "with_the_methods'_highest_and_lowest_ionisation_energies": [2.7e-16, 3e-16]}, "kT = 3 eV": {"value": 2.4e-15, "with_the_methods'_highest_and_lowest_ionisation_energies": [2.4e-15, 2.5e-15]}, "kT = 5 eV": {"value": 1.7e-14, "with_the_methods'_highest_and_lowest_ionisation_energies": [1.7e-14, 1.7e-14]}, "kT = 10 eV": {"value": 9.5e-14, "with_the_methods'_highest_and_lowest_ionisation_energies": [9.5e-14, 9.6e-14]}}, "on_G₀W₀'s_levels": {"G₀W₀_levels_[binding_eV,kinetic_eV,electrons,make-up]": [[8.4, 43.6, 1, "64% W 5d, 34% Cl 3p"], [10.3, 30.1, 2, "52% Cl 3p, 24% H 1s"], [12.1, 24.1, 2, "99% Cl 3p"], [12.7, 23.0, 3, "93% Cl 3p"], [12.9, 23.1, 4, "85% Cl 3p"], [13.2, 26.0, 2, "49% Cl 3p, 26% W 5d"], [13.6, 25.6, 3, "58% Cl 3p, 35% W 5d"], [14.0, 28.0, 2, "70% Cl 3p, 25% W 5d"], [14.3, 27.9, 2, "64% Cl 3p, 24% W 5d"], [14.9, 20.4, 2, "54% Cl 3p, 24% H 1s"], [25.1, 16.0, 4, "92% Cl 3s"], [25.6, 15.5, 2, "87% Cl 3s"], [50.3, 49.9, 3, "98% W 5p", "DFT's"], [51.1, 49.7, 3, "98% W 5p", "DFT's"], [86.5, 37.2, 2, "97% W 5s", "DFT's"]], "BEB_cross_section_Å²": {"10 eV": 0.13, "12 eV": 0.506, "15 eV": 2.43, "20 eV": 6.65, "30 eV": 11.9, "50 eV": 15.7, "70 eV": 16.3, "100 eV": 15.6, "200 eV": 12.0, "500 eV": 6.9, "1000 eV": 4.14}, "its_peak": {"eV": 68, "Å²": 16.3}, "BEB_rate_coefficient_for_Maxwellian_electrons_m³_per_s": {"kT = 2 eV": 4e-16, "kT = 3 eV": 3.4e-15, "kT = 5 eV": 2.3e-14, "kT = 10 eV": 1.2e-13}, "agreement": "Its first level, at 8.42 eV, is 1% below ωB97M-V's vertical ionisation energy without its spin–orbit shift. Its peak is 16% above that on Hartree–Fock's levels, and its rate at kT = 3 eV is 43% above theirs."}, "in_ωB97M-V": {"dipole_moment_D": 0.56, "mean_polarisability_Å³": 13.1}, "atoms_in_ωB97X-D3(BJ)_Å": "W 0.000 0.000 0.000; H -0.821 -0.797 -1.205; H -1.235 -1.059 0.340; Cl 1.821 -1.248 0.284; Cl 0.135 1.543 -1.645; Cl -0.823 0.952 1.876", "notes_on_the_results": {"doubts": ["WH2Cl3 keeps 1 imaginary mode, of up to 92i cm⁻¹, which pushing the atoms that way didn't remove."]}, "run_times": ["ωB97X-D3(BJ) relaxations of a neutral species, with its vibrations, and its single points in four functionals and with spin–orbit coupling, and its ions at that structure, its Hartree–Fock orbitals and its dipole in small fields, in PySCF (6 atoms): 1,387 s on 4 vCPUs (AMD EPYC).", "ωB97X-D3(BJ) single points of a neutral and its cation, with the neutral's Hartree–Fock orbitals and G0W0 levels, in PySCF (6 atoms): 103 s on 4 vCPUs (Intel Xeon)."]}